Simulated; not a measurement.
{"formula": "Hf2Co2In", "space_group": "Immm", "property": "electric field gradients and quadrupole couplings", "method": {"name": "r²SCAN", "program": "dft", "known_error": "In our tests on 74 crystals, none a known magnet or with a U, 83 quadrupole couplings lay typically 10% from the measured ones, but small ones can be far off, and in four salts with nearly degenerate d orbitals Fe's Mössbauer splittings were mostly 1.6 to 3 times too large."}, "notes": ["The gradients are for atoms at rest. Vzz is the tensor's principal value of largest size. A coupling is the size of eQVzz/h, for the isotope's tabulated quadrupole moment Q (Stone, IAEA, INDC(NDS)-0833, 2021).", "Spin–orbit coupling is left out, which can move the gradients at and beside Hf and In. In our tests it moved some heavy elements' by next to nothing, and Bi's in Bi₂Se₃ by over half.", "The gradients are those of the magnetic state, whose order, uneven filling of the orbitals or slight distortion can give a site a gradient or an asymmetry that the structure's symmetry forbids. Where it makes a site's atoms differ, the largest is given. An NQR line leaves out the hyperfine field of that order, which would split it.", "The remaining notes are on the crystal's structure and ground state.", "r²SCAN puts the magnetic metals Cr, Fe and Co too low in energy beside many of their compounds, so one that has been made can seem unstable, most of all where that element is among its competing phases.", "r²SCAN can give a metal moments that are too large, or that the real one lacks, and can choose the wrong order."], "caution": "Some of these results are doubtful; see the notes after them.", "structure": {"cell": {"a": 4.226, "b": 5.327, "c": 7.504}, "sites": [["Hf", "4i", 0, 0, 0.2923], ["Co", "4g", 0, 0.295, 0], ["In", "2b", 0, 0.5, 0.5]], "relaxed_in": "r²SCAN", "starting_structure": "a guess, made by putting other elements into a known structure and scaling its cell"}, "values": {"sites": {"Hf": {"Vzz_1e21_V_per_m2": 5.64, "asymmetry": 0.44, "isotope": "177Hf", "quadrupole_coupling_size_MHz": 460, "highest_NQR_line_MHz": 96.5}, "Co": {"Vzz_1e21_V_per_m2": 3.47, "asymmetry": 0.07, "isotope": "59Co", "quadrupole_coupling_size_MHz": 35.2, "highest_NQR_line_MHz": 7.55}, "In": {"Vzz_1e21_V_per_m2": 15.8, "asymmetry": 0.51, "Vzz_axis": "along c", "isotope": "115In", "quadrupole_coupling_size_MHz": 295, "highest_NQR_line_MHz": 48.1}}}, "ground_state": {"method": "r²SCAN", "program": "dft", "energy_above_hull_meV_per_atom": 133, "magnetic_order": "ferromagnetic", "kind_of_order_is_decided_in_this_method": false}, "notes_on_the_results": {"notes": ["By Löwdin's projections, In's p orbital along the axis of Vzz holds 0.89 electrons, and the two across it 0.97 each on average. These counts move charge from anions to cations, so they compare only between sites with like neighbours, and to about 0.03 electron. In our tests an imbalance of under 0.2 electron followed the gradient poorly.", "At Hf and Co, a coarser mesh of k-points may change the gradient by up to a quarter, or by 0.04 × 10²¹ V/m² where it is small.", "The remaining notes are on the crystal's structure and ground state.", "Another structure of this formula, one built by analogy with a form of Hf₂Ni₂In, in space group P4/mbm, lies 96 meV per atom below the crystal.", "The magnetic order is undecided, since the lowest states are too close to rank with confidence."]}, "run_times": {"this_property": ["r²SCAN single point with electric field gradients, 2 runs (5 atoms, spin-polarised): 41 s (2,400 k-points) and 48 s (4,800 k-points) on 16 vCPUs (AMD EPYC).", "r²SCAN single point (5 atoms, 1,440 k-points, spin-polarised): 72 s on 16 vCPUs (Intel Xeon).", "Together these used 43 vCPU-minutes."]}}